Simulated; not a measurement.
{"formula": "TaBe3", "space_group": "R-3m", "property": "Raman spectrum", "method": {"name": "harmonic modes at Γ, from force constants by perturbation theory in r²SCAN", "program": "The DFT code, with our own scripts for the modes and their symmetries", "known_error": "In our tests on 8 metals, half of 23 measured Raman lines were met within 2.1%, but three were 13 to 15% off."}, "notes": ["The lines' areas aren't calculated.", "The k-points can move a metal's low modes far: in our tests a denser mesh raised one by half in one metal, and made a large imaginary one real in another.", "The values leave out spin–orbit coupling."], "caution": "Some of these results are doubtful; see the notes after them.", "structure": {"cell": {"a": 4.546, "c": 20.87}, "sites": [["Ta", "3a", 0, 0, 0], ["Ta", "6c", 0, 0, 0.1401], ["Be", "3b", 0, 0, 0.5], ["Be", "6c", 0, 0, 0.3345], ["Be", "18h", 0.1635, 0.8365, 0.2521]], "relaxed_in": "r²SCAN", "starting_structure": "a calculated one from the Materials Project"}, "values": {"lines_allowed_by_symmetry": 9, "strongest_line_cm-1": null, "strongest_line_percent_of_area": null, "strongest_line_efficiency_1e-9_per_cm_per_sr": null, "total_efficiency_1e-9_per_cm_per_sr": null, "lines": [{"frequency_cm-1": 171, "symmetry": "Eg", "kinetic_energy_and_motion": "Ta 98%"}, {"frequency_cm-1": 180, "symmetry": "A1g", "kinetic_energy_and_motion": "Ta 100%"}, {"frequency_cm-1": 353, "symmetry": "Eg", "kinetic_energy_and_motion": "Be 100%"}, {"frequency_cm-1": 452, "symmetry": "Eg", "kinetic_energy_and_motion": "Be 98%"}, {"frequency_cm-1": 512, "symmetry": "A1g", "kinetic_energy_and_motion": "Be 100%"}, {"frequency_cm-1": 532, "symmetry": "A1g", "kinetic_energy_and_motion": "Be 100%"}, {"frequency_cm-1": 562, "symmetry": "Eg", "kinetic_energy_and_motion": "Be 100%"}, {"frequency_cm-1": 613, "symmetry": "Eg", "kinetic_energy_and_motion": "Be 100%"}, {"frequency_cm-1": 724, "symmetry": "A1g", "kinetic_energy_and_motion": "Be 100%"}], "optical_modes_by_where_symmetry_allows_them": {"Raman": "4A1g + 5Eg", "infrared": "5A2u + 6Eu", "neither Raman nor infrared": "A1u + A2g"}}, "ground_state": {"method": "r²SCAN", "program": "dft", "energy_above_hull_meV_per_atom": 0, "magnetic_order": "none"}, "notes_on_the_results": {"notes": ["In r²SCAN the crystal has no gap, so any laser would be in resonance.", "A separate calculation of its harmonic spectrum, by frozen waves, found no imaginary mode at its own wavevectors."]}, "run_times": {"this_property": ["r²SCAN DFPT Γ-point phonons with their ground state (12 atoms, 864 k-points): 3.5 min on 16 vCPUs (AMD EPYC)."]}}